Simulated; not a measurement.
{"formula": "CdGa4As4S", "space_group": "R3m", "property": "point defect", "of": {"defect": "Ce on Cd's site"}, "method": {"name": "HSE06 supercell at one k-point, with the atoms held where r²SCAN left them after a search in PBEsol, and corrected for its size", "program": "VASP 6.6.1, with our DFT code for the band gap and the permittivities, and pydefect 0.10.1 for the correction", "known_error": "Levels of a 4f shell weren't checked against measurement, but in r²SCAN Eu's lay 1.1 and 2.9 eV nearer the valence band, in two crystals, than an empirical model of spectra puts them."}, "notes": ["Charges from +2 to 0 were calculated, in a supercell of 70 atoms whose images lie 10.6 Å apart. There, at one mean-value k-point, away from Γ, VASP relaxed eight defect structures with PBEsol, and then, with r²SCAN, the best at each charge that the defect held. A relaxation stops, often at its first step in the second functional, once it is predicted to gain under 4 meV more in the first or 8 meV in the second, and that gain is counted. One that runs out of steps may have up to 50 meV left. The size correction (after Kumagai and Oba) uses a static permittivity of 12.7 to 13.0 by axis."], "caution": "Some of these results are doubtful; see the notes after them.", "structure": {"cell": {"a": 4.02, "c": 49.762}, "sites": [["Cd", "3a", 0, 0, 0], ["Ga", "3a", 0, 0, 0.1997], ["Ga", "3a", 0, 0, 0.4016], ["Ga", "3a", 0, 0, 0.5984], ["Ga", "3a", 0, 0, 0.8006], ["As", "3a", 0, 0, 0.0521], ["As", "3a", 0, 0, 0.2492], ["As", "3a", 0, 0, 0.4512], ["As", "3a", 0, 0, 0.8502], ["S", "3a", 0, 0, 0.6447]], "relaxed_in": "r²SCAN", "starting_structure": "a calculated one from the Materials Project"}, "values": {"stable_charges": null, "transition_levels": null}, "ground_state": {"method": "r²SCAN", "program": "our DFT code", "energy_above_hull_meV_per_atom": 7, "magnetic_order": "none"}, "notes_on_the_results": {"notes": ["VASP then ran HSE06 on two of the defect's structures and on the perfect cell, with the atoms held. Those are the states that were stable in r²SCAN or might become so, and the hybrid hasn't tested any other charge. The valence-band top is the perfect cell's highest level, moved by r²SCAN's step from its k-point to the true top, and the gap of 1.2 eV is HSE06's by our DFT code.", "Its levels in HSE06 aren't settled, since not every run finished soundly.", "Counting from the valence-band top, the study from r²SCAN's energies, in the same gap, has (+1/0) not settled.", "These further numbers aren't settled. HSE06 has only a state at a charge of +1, and so no level.", "The remaining notes are on the crystal's structure and ground state.", "At its size, the gap in r²SCAN is typically 20 to 40% too narrow, by our tests, and can be under half the real one."]}, "run_times": {"this_property": ["Our DFT code, r²SCAN single point (10 atoms, 49 k-points): 11 s on 4 vCPUs (AMD EPYC).", "Our DFT code, HSE06 single point (10 atoms, 100 k-points): 47 min on 16 vCPUs (AMD EPYC).", "Our DFT code, r²SCAN single point with band energies (10 atoms, 100 k-points, bands at 4 k-points): 13 s on 4 vCPUs (AMD EPYC).", "Our DFT code, r²SCAN DFPT Γ-point phonons, permittivity and Born charges with their ground state (10 atoms, 121 k-points, 484-point k-mesh for the density and further k-points of its own for the field's response): 3.7 min on 16 vCPUs (AMD EPYC).", "pydefect, finite-size charge corrections, 6 runs: 2 to 3 s each on 4 vCPUs, summing to 14 s.", "Its runs, timed or not, include those on the perfect crystal, and the semilocal search for the defect's structures."]}}